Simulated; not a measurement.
{"formula": "NaNO2", "space_group": "Imm2", "property": "electric field gradients and quadrupole couplings", "method": {"name": "r²SCAN", "program": "dft", "known_error": "In our tests on 74 crystals, 83 quadrupole couplings of various elements lay typically 10% from the measured ones, and within 25% four times in five, though small ones can be far off."}, "notes": ["The gradients are for atoms at rest. Vzz is the tensor's principal value of largest size. A coupling is the size of eQVzz/h, for the isotope's tabulated quadrupole moment Q (Stone, IAEA, INDC(NDS)-0833, 2021).", "The remaining notes are on the crystal's structure and ground state.", "The gap in r²SCAN is typically 20 to 30% too narrow, by our tests."], "structure": {"cell": {"a": 3.489, "b": 5.388, "c": 5.515}, "sites": [["Na", "2a", 0, 0, 0], ["N", "2a", 0, 0, 0.464], ["O", "4d", 0, 0.196, 0.5876]], "relaxed_in": "r²SCAN", "starting_structure": "a measured one from the Crystallography Open Database"}, "values": {"sites": {"Na": {"Vzz_1e21_V_per_m2": -0.49, "asymmetry": 0.01, "Vzz_axis": "along c (towards a neighbouring N)", "isotope": "23Na", "quadrupole_coupling_size_MHz": 1.24, "highest_NQR_line_MHz": 0.62}, "N": {"Vzz_1e21_V_per_m2": -12.2, "asymmetry": 0.36, "isotope": "14N", "quadrupole_coupling_size_MHz": 6.02, "highest_NQR_line_MHz": 5.06}, "O": {"Vzz_1e21_V_per_m2": -19.7, "asymmetry": 0.55, "isotope": "17O", "quadrupole_coupling_size_MHz": 12.2, "highest_NQR_line_MHz": 3.48}}}, "ground_state": {"method": "r²SCAN", "program": "dft", "energy_above_hull_meV_per_atom": 29, "magnetic_order": "none"}, "run_times": {"this_property": ["r²SCAN single point with electric field gradients (4 atoms, 768 k-points): 5 s on 4 vCPUs (AMD EPYC)."]}}